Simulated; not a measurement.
{"formula": "BaCo(PO4)2", "space_group": "R-3", "property": "lattice thermal conductivity", "of": {"temperature_K": 600}, "method": {"name": "the phonons' Boltzmann equation with three-phonon, four-phonon and isotope scattering but none by spins, and wave-like tunnelling between branches, on forces from r²SCAN+U", "program": "The DFT code, phono3py 4.13 and FourPhonon 1.3, with our own scripts for the force constants", "known_error": "In our test of r²SCAN near 300 K on 44 crystals that are bonded in three dimensions, it lay typically 13% above single crystals' measured values and 50% above polycrystals', and one in ten was off by a factor of 2. None of those was a metal or a magnet, or held hydrogen."}, "notes": ["The crystal is taken as perfectly ordered, and any mixing of its elements on one kind of site, as in a solid solution, would usually lower the conductivity, and greatly if their masses differ widely.", "The conductivity is a mean over directions, for the perfect lattice as it is at 0 K, whether or not that survives to this temperature.", "The force constants were fitted to the forces in 56 randomly displaced supercells, with Born charges found by perturbation theory with PBEsol+U, on the crystal as relaxed in that, with a U of 3.32 eV on Co.", "The strongest bonds set the cubic forces' share, which says little of a loosely held atom.", "The carriers' medians are weighted by the heat that each mode carries, and that of the free path needn't be the product of the other two. These medians follow whichever modes still carry the heat, so more scattering can raise them.", "The carriers' speed along a direction is only its part that way, and the figures that name no direction are of the mean.", "Branches are counted from the lowest at each wavevector.", "The phonons' mesh has 729 wavevectors, and a listed mode's share of the heat is that of all its equivalent wavevectors together. The modes nearest Γ also stand for the longer waves that the mesh misses, so their shares, and those of the lowest frequencies, depend on the mesh.", "Tunnelling between branches is in the conductivity, and is left out of the shares of the heat and of the medians.", "An element's sites are numbered in the order in which the structure lists them.", "The heat capacity and the diffusivity too are the vibrations' alone.", "Wavevectors q are in the reciprocal axes of the conventional cell.", "The remaining notes are on the crystal's structure and ground state.", "In our tests on oxides, the gap in r²SCAN with a U missed measured ones by 0.5 eV on average, and was about as often too wide as too narrow.", "r²SCAN+U can choose the wrong magnetic order, or give one to a crystal that really has none."], "values": {"conductivity_W_per_m_K": 3.0, "conductivity_by_axis_W_per_m_K": {"a": 3.7, "b": 3.7, "c": 1.7}, "isotopically_pure_conductivity_W_per_m_K": 3.0, "conductivity_in_100_nm_grains_W_per_m_K": 2.6, "conductivity_by_axis_within_one_100_nm_grain_W_per_m_K": {"a": 3.2, "b": 3.2, "c": 1.3}, "frequency_below_which_heat_is_carried_in_100_nm_grains_cm-1": {"50%": 94, "90%": 377}, "percent_of_heat_by_the_lowest_three_branches_in_100_nm_grains": 49, "lattice_thermal_diffusivity_mm2_per_s": 1.0, "isochoric_heat_capacity_MJ_per_m3_K": 2.98, "heat_carriers": {"median_free_path_nm": 6.0, "median_speed_km_per_s": 2.8, "median_lifetime_ps": 2.5, "percent_of_heat_capacity_that_carries_half_the_heat": 1.8}, "heat_carriers_along_the_best_direction": {"median_speed_km_per_s": 2.2, "median_lifetime_ps": 1.9, "percent_of_heat_capacity_that_carries_half_the_heat": 1.5}, "heat_carriers_along_the_worst_direction": {"median_speed_km_per_s": 2.2, "median_lifetime_ps": 7.6, "percent_of_heat_capacity_that_carries_half_the_heat": 0.19}, "frequency_below_which_heat_is_carried_cm-1": {"50%": 75, "90%": 352}, "percent_of_heat_by_frequency_cm-1": {"0 to 50": 30, "50 to 100": 29, "100 to 150": 12, "150 to 200": 5, "200 to 250": 4, "250 to 300": 4, "300 to 350": 5, "350 to 400": 3, "400 to 450": 2, "450 to 500": 1, "over 500": 4}, "percent_of_heat_by_branch": {"1": 18, "2": 18, "3": 20, "4": 5, "5": 6, "6": 7, "7 to 36": 26}, "modes_that_carry_the_most_heat": [{"branch": 3, "at": "q = (0, 1/9, 1/3)", "equivalent_wavevectors": 6, "frequency_cm-1": 55, "speed_km_per_s": 4.9, "lifetime_ps": 10, "percent_of_heat": 3.8}, {"branch": 3, "at": "q = (1/9, 0, 0)", "equivalent_wavevectors": 6, "frequency_cm-1": 55, "speed_km_per_s": 5.5, "lifetime_ps": 6.6, "percent_of_heat": 3.8}, {"branch": 2, "at": "q = (1/9, 0, 1/3)", "equivalent_wavevectors": 6, "frequency_cm-1": 33, "speed_km_per_s": 3.2, "lifetime_ps": 23, "percent_of_heat": 3.7}, {"branch": 1, "at": "q = (1/9, 0, 1/3)", "equivalent_wavevectors": 6, "frequency_cm-1": 27, "speed_km_per_s": 2.6, "lifetime_ps": 28, "percent_of_heat": 3.0}, {"branch": 3, "at": "q = (0, 0, 1/3)", "equivalent_wavevectors": 2, "frequency_cm-1": 20, "speed_km_per_s": 4.0, "lifetime_ps": 57, "percent_of_heat": 2.9}, {"branch": 2, "at": "q = (1/9, 0, 0)", "equivalent_wavevectors": 6, "frequency_cm-1": 35, "speed_km_per_s": 3.8, "lifetime_ps": 10, "percent_of_heat": 2.9}, {"branch": 1, "at": "q = (1/9, 0, 0)", "equivalent_wavevectors": 6, "frequency_cm-1": 30, "speed_km_per_s": 3.5, "lifetime_ps": 11, "percent_of_heat": 2.6}, {"branch": 3, "at": "q = (1/9, 0, 1/3)", "equivalent_wavevectors": 6, "frequency_cm-1": 64, "speed_km_per_s": 5.2, "lifetime_ps": 3.8, "percent_of_heat": 1.6}], "heat_capacity_weighted_anharmonic_linewidth_percent_of_frequency": 3.5, "cubic_forces_at_classical_thermal_displacements_percent_of_harmonic": 21, "four_phonon_percent_of_heat_carrying_phonons_scattering": 11, "tunnelling_percent_of_conductivity": 16}, "structure": {"cell": {"a": 4.715, "c": 22.67}, "sites": [["Ba", "3a", 0, 0, 0], ["Co", "3b", 0, 0, 0.5], ["P", "6c", 0, 0, 0.2346], ["O", "6c", 0, 0, 0.3018], ["O", "18f", 0.0042, 0.3696, 0.8817]], "relaxed_in": "r²SCAN+U (U = 2.3 eV on Co)", "starting_structure": "a calculated one from the Alexandria database"}, "ground_state": {"method": "r²SCAN+U", "program": "dft", "energy_above_hull_meV_per_atom": 91, "magnetic_order": "antiferromagnetic"}, "notes_on_the_results": {"notes": ["The forces are those of the antiferromagnetic state that was calculated, at 0 K. Its spins or orbitals then have less symmetry than the crystal, so the fit averages the force constants over their domains, and misses the harmonic forces by 1.5%. Heat that the spins carry is left out, and so is their scattering of phonons. That scattering would lower the lattice's part, above all where the spins are disordered. In our test at 300 K, MnF₂, MnO and MnTe, and NiO and Fe₂O₃ with a U, came out at 0.7 to 1.4 times their measured conductivities, but Cr₂O₃ at 3.4 times.", "The conductivity would be 11% higher without four-phonon scattering, and unchanged in the relaxation-time approximation.", "Our own correction for the longest sound waves, which phono3py's mesh samples poorly, gives 9% of the conductivity.", "The grains' walls are taken to scatter every phonon. The conductivity in grains includes 0.48 W/(m K) of tunnelling, which was calculated again with the walls' scattering added to the modes' widths. The values by axis within one grain include tunnelling.", "Tunnelling isn't calculated again for the mean values without four-phonon scattering and with one isotope of each element, but is held at 0.49 W/(m K).", "By the fitted force constants, the lowest optical mode at Γ is 86 cm⁻¹, moving the atoms mostly along c, with 64% of its kinetic energy on Ba and 22% on O (18% on O2); and the lowest mode of the waves that double the cell, at q = (0, 1/2, 1), is 42 cm⁻¹, moving the atoms mostly along c, with 83% of its kinetic energy on Ba and 11% on O. A mode can be low because its atoms are heavy, so these shares needn't show which atom is held most loosely.", "A separate calculation of its harmonic spectrum, by frozen waves, found no imaginary mode at its own wavevectors."]}, "run_times": {"this_property": ["Drawing of randomly displaced supercells: 3 s on 4 vCPUs (Intel Xeon).", "r²SCAN+U single point, 62 runs (spin-polarised): from 19 s (96 atoms, 4 k-points) to 2.1 min (120 atoms, 12 k-points) on 16 vCPUs (AMD EPYC), summing to 62 min.", "PBEsol+U single point, 4 runs (24 atoms, spin-polarised): from 10 s (16 k-points, light settings) to 20 s (36 k-points) on 4 vCPUs (AMD EPYC), summing to 60 s.", "PBEsol+U single point (24 atoms, 128 k-points, spin-polarised): 18 s on 16 vCPUs (AMD EPYC).", "PBEsol+U search for the lowest filling of the orbitals, 2 runs (24 atoms, 12 k-points, spin-polarised, light settings): 10 to 42 s each on 4 vCPUs (AMD EPYC).", "PBEsol+U relaxation (24 atoms, 72 k-points, spin-polarised, 7 steps): 26 s on 16 vCPUs (AMD EPYC).", "PBEsol+U single point with band energies, 2 runs (24 atoms, 128 k-points, spin-polarised): 23 s (bands at 37 k-points) and 42 s (bands at 251 k-points) on 16 vCPUs (AMD EPYC).", "PBEsol+U DFPT permittivity and Born charges with their ground state (24 atoms, 84 k-points, further k-points of its own for the field's response, spin-polarised): 63 s on 16 vCPUs (AMD EPYC).", "phono3py and FourPhonon, phonon Boltzmann transport with three-phonon scattering and randomly sampled four-phonon processes, after a fit of force constants to given forces (12 atoms, 729 three-phonon q-points): 5.9 min on 16 vCPUs (AMD EPYC).", "Together these used 19 vCPU-hours."]}}